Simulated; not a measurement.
{"formula": "SnP4O11", "space_group": "P2_1/c", "property": "Bader charges", "method": {"name": "r²SCAN, with Bader's analysis of the density", "program": "our DFT code", "known_error": "In our tests on over 100 crystals, our DFT code's and VASP's mean charges of an element differed by 0.01 e in the median, and by about 0.3 e at most, in perchlorates, where our DFT code's match a calculation with all the electrons."}, "notes": ["Sites are numbered by element in the order of the structure's list, and are given only where an element's atoms differ by 0.05 e or more.", "A Bader charge is not an oxidation state: in a salt it's usually smaller, and in an alloy it also counts how the atoms share the space.", "Our own script averages the atoms' charges, and gives any maximum of the density on a bond between two like atoms of a non-metal or metalloid to those atoms.", "The values leave out spin–orbit coupling.", "The remaining notes are on the crystal's structure and ground state.", "The gap in r²SCAN is typically 20 to 30% too narrow, by our tests."], "caution": "The crystal's structure or ground state is in some doubt; see the notes after the results.", "structure": {"cell": {"a": 5.966, "b": 22.462, "c": 7.598, "beta": 103.94}, "sites": [["Sn", "4e", -0.0097, 0.1048, 0.4099], ["P", "4e", 0.313, 0.0766, 0.8731], ["P", "4e", 0.3744, 0.6831, 0.518], ["P", "4e", 0.4199, 0.6917, 0.9198], ["P", "4e", 0.4255, 0.0207, 0.2362], ["O", "4e", 0.1006, 0.0808, 0.7292], ["O", "4e", 0.1704, 0.6632, 0.3837], ["O", "4e", 0.2212, 0.679, -0.0004], ["O", "4e", 0.2768, 0.0179, 0.3637], ["O", "4e", 0.2629, 0.0439, 1.041], ["O", "4e", 0.315, 0.6966, 0.703], ["O", "4e", 0.3536, 0.5538, 0.2344], ["O", "4e", 0.3691, 0.1554, 0.5433], ["O", "4e", 0.4092, 0.1401, 0.9453], ["O", "4e", 0.4705, 0.5476, 0.6755], ["O", "4e", 0.4992, 0.7398, 0.467]], "relaxed_in": "r²SCAN", "starting_structure": "a calculated one from the Materials Project"}, "values": {"mean_charges_e": {"Sn": 1.68, "P": 3.87, "O": -1.56}, "charges_of_unlike_sites_e": {"P1": 3.89, "P2": 3.89, "P3": 3.86, "P4": 3.83, "O1": -1.51, "O2": -1.52, "O3": -1.53, "O4": -1.52, "O5": -1.59, "O6": -1.6, "O7": -1.55, "O8": -1.54, "O9": -1.6, "O10": -1.6, "O11": -1.59}, "mean_basin_volumes_Å3": {"Sn": 21.7, "P": 3.0, "O": 17.4}}, "ground_state": {"method": "r²SCAN", "program": "our DFT code", "energy_above_hull_meV_per_atom": 44, "magnetic_order": "none"}, "notes_on_the_results": {"notes": ["The basins leave out 9% of the cell, where the density is under 0.001 electrons per bohr³.", "The remaining notes are on the crystal's structure and ground state.", "The crystal's relaxation moved far from the starting structure.", "Another structure of this formula, one from the Materials Project in space group Cmce, lies 19 meV per atom below the crystal."]}, "run_times": {"this_property": ["Our DFT code, r²SCAN single point with Bader charges (64 atoms, 40 k-points): 62 s on 16 vCPUs (Intel Xeon)."]}}